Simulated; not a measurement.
{"formula": "SrY2O4", "space_group": "Pnma", "property": "point defect", "of": {"defect": "Sr vacancy"}, "method": {"name": "HSE06 supercell at one k-point, with the atoms relaxed from where r²SCAN left them after a search in PBEsol, and corrected for its size, with r²SCAN's changes of energy in a larger supercell of 168 atoms", "program": "VASP 6.6.1, with our DFT code for the band gap and the permittivities, and pydefect 0.10.1 for the correction", "known_error": "This sort of defect wasn't checked systematically, but donors' levels deeper than 0.1 eV were 0.3 eV from measured ones on average, and anion vacancies' 0.5 eV; it binds localised holes less deeply than our study in r²SCAN, by up to 2 eV in the widest gaps; those tests had no larger supercell and no relaxation in the hybrid."}, "notes": ["Charges from +2 to −2 were calculated, in a supercell of 84 atoms whose images lie 10.1 Å apart. There, at one mean-value k-point, away from Γ, VASP relaxed 43 defect structures with PBEsol, and then, with r²SCAN, the best at each charge that the defect held. A relaxation stops, often at its first step in the second functional, once it is predicted to gain under 4 meV more in the first or 8 meV in the second, and that gain is counted. One that runs out of steps may have up to 50 meV left. The size correction (after Kumagai and Oba) uses a static permittivity of 17 to 22 by axis.", "At a charge of 0 or above, the vacancy's holes can bond the anions around it in many ways. So further starting structures brought those anions together, or moved one towards the empty site. The most promising new structures, if any, were also relaxed in r²SCAN, and count where it finds them clearly lower. A still lower one isn't ruled out.", "Only the nearest neighbours are listed, so longer bonds may be left out.", "The remaining notes are on the crystal's structure and ground state.", "The gap in r²SCAN is typically 20 to 30% too narrow, by our tests."], "caution": "Some of these results are doubtful; see the notes after them.", "structure": {"cell": {"a": 10.072, "b": 3.409, "c": 11.92}, "sites": [["Sr", "4c", 0.2472, 0.25, 0.1496], ["Y", "4c", 0.0769, 0.25, 0.3879], ["Y", "4c", 0.0771, 0.25, 0.8895], ["O", "4c", 0.075, 0.25, 0.5773], ["O", "4c", 0.2886, 0.25, 0.8249], ["O", "4c", 0.3742, 0.25, 0.5199], ["O", "4c", 0.4853, 0.25, 0.2839]], "relaxed_in": "r²SCAN", "starting_structure": "a measured one from the Crystallography Open Database"}, "values": {"host_band_gap_eV": 5.34, "stable_charges": null, "transition_levels": [{"charges": "+2/0", "above_valence_band_eV": null, "below_conduction_band_eV": null}, {"charges": "0/-2", "above_valence_band_eV": null, "below_conduction_band_eV": null}]}, "ground_state": {"method": "r²SCAN", "program": "our DFT code", "energy_above_hull_meV_per_atom": 0, "magnetic_order": "none"}, "notes_on_the_results": {"notes": ["VASP then relaxed the perfect cell and five of the defect's structures in HSE06, on the same lattice. The perfect cell's atoms moved by up to 0.02 Å, which gained 0.03 eV, and the defect's structures were given the same moves beforehand. The valence-band top is the perfect cell's highest level, moved by r²SCAN's step from its k-point to the true top. The gap of 5.34 eV is HSE06's by our DFT code on r²SCAN's structure, plus the 0.03 eV by which relaxing widened it at the cell's k-point.", "With r²SCAN, VASP also relaxed the states that are stable or nearly so in a larger supercell, of 168 atoms whose images lie 14.4 Å apart, and corrected them likewise. That changed their energies by −0.17 eV at +2, −0.02 eV at 0, −0.07 eV at −1 and −0.11 eV at −2. HSE06 wasn't run in that cell, and its energies at those charges are given the same changes.", "As the Fermi level rises through the gap, the defect's charge seems to go from +2 to 0, then −2. (+2/0) isn't settled, and came out 0.49 eV above the valence-band top and 4.84 eV below the conduction-band bottom. It takes more than one electron at once (negative U), and there the charge +1 lies 0.38 eV higher. (0/−2) isn't settled: at a charge of −1, the study in r²SCAN, with self-interaction taken out, traps its hole, and the hybrid binds it less than that study does, and by under 0.6 eV if at all, starting from a structure from that study. Whatever that state's energy, the charges 0 and −2 cross 0.82 eV above the valence-band top and 4.52 eV below the conduction-band bottom. The charge of 0 may not be stable at all, since the state at a charge of −1 may lie lower.", "Counting from the valence-band top, the study from r²SCAN's energies, in HSE06's gap of 5.31 eV on r²SCAN's structure, has (+2/0) unsettled at 0.43 eV; (0/−1) unsettled at 0.50 eV; (−1/−2) at 0.93 eV. That study's energy at a charge of −1 isn't plain r²SCAN's, whose self-interaction tends to spread a carrier. The trapped hole's energy is taken from its orbital, as calculated in the same structure without that carrier.", "At a charge of −2, its 8 nearest O (at first 2.60 to 2.89 Å away) move about 0.15 Å outwards. At a charge of 0, its 8 nearest O (at first 2.60 to 2.89 Å away) move by up to 0.3 Å outwards and 0.4 Å inwards, and two O have formed a bond of 1.52 Å. At a charge of +2, one O atom nearby moves 1.1 Å, and then has 1 O at 1.50 Å, while 3 other O atoms move 0.6 to 1.1 Å, and 4 atoms have between them formed 2 O–O bonds of 1.50 Å.", "The defect's own relaxation in HSE06 gained 0.05 eV at +2, 0.61 eV at +1, 0.04 eV at 0 and 0.01 eV at −2. With self-interaction taken out, the study in r²SCAN traps a hole 0.93 eV from the valence-band top, at a charge of −1. Methods can differ by half an eV or more on such a carrier, even on one structure.", "The following capture's numbers are only for information, and aren't settled, since one of its two states isn't counted as stable. At a charge of +2 the defect can capture an electron from the conduction-band bottom, which frees 4.47 eV. Its luminescence isn't settled, since the run at a charge of +1 with the atoms held didn't finish. This capture is at the level (+2/+1), 0.87 eV above the valence-band top and 4.47 eV below the conduction-band bottom. That isn't among the levels above, since the state at a charge of +1 misses being stable by 0.38 eV where it comes nearest. In that state, with one unpaired electron and 93% of the atoms' spin on two O, one O atom nearby moves 1.4 Å, and then has 1 O at 1.32 Å.", "These further numbers aren't settled. A state at a charge of −1 isn't counted, since a carrier is bound less than in r²SCAN with its self-interaction taken out. If it is counted, then by HSE06's own states, at +2, +1, 0, −1 and −2, the metastable (−1/−2) lies 0.53 eV above the valence-band top.", "HSE06 often makes so wide a gap too narrow, by a few tenths of an eV or, in the widest, by over 2 eV, so levels may lie further from one edge or both than is given, and one just inside the true gap may be missed."]}, "run_times": {"this_property": ["Our DFT code, r²SCAN single point (28 atoms, 24 k-points): 5 s on 16 vCPUs (AMD EPYC).", "Our DFT code, HSE06 single point with band energies (28 atoms, 12 k-points, bands at 5 k-points): 2.6 min on 16 vCPUs (AMD EPYC).", "Our DFT code, r²SCAN single point with band energies (28 atoms, 48 k-points, bands at 4 k-points): 25 s on 4 vCPUs (Intel Xeon 6975P-C).", "Our DFT code, r²SCAN DFPT Γ-point phonons, permittivity and Born charges with their ground state (28 atoms, 24 k-points, further k-points of its own for the field's response): 80 s on 16 vCPUs (AMD EPYC).", "pydefect, finite-size charge corrections, 45 runs: 2 to 5 s each on 4 vCPUs, summing to 2.1 min.", "Its runs, timed or not, include those on the perfect crystal, and the semilocal search for the defect's structures."]}}